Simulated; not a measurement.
{"formula": "RbLiHfS3", "space_group": "Cmcm", "property": "point defect", "of": {"defect": "Hf vacancy"}, "method": {"name": "r²SCAN supercell at one k-point, searched from several starting structures in PBEsol, corrected for its size, and set against HSE06's band edges", "program": "VASP 6.6.1, with our DFT code for the band edges and the permittivity, and pydefect 0.10.1 for the correction"}, "notes": ["Charges from +4 to −4 were calculated, in a supercell of 60 atoms whose images lie 10.0 Å apart. There, at one mean-value k-point, away from Γ, VASP relaxed 58 defect structures with PBEsol, and then, with r²SCAN, the best at each charge that the defect held. A relaxation stops, often at its first step in the second functional, once it is predicted to gain under 4 meV more in the first or 8 meV in the second, and that gain is counted. One that runs out of steps may have up to 50 meV left. The size correction (after Kumagai and Oba) uses a static permittivity of 7 to 42 by axis.", "At a charge of −2 or above, the vacancy's holes can bond the anions around it in many ways. So further starting structures brought those anions together, or moved one towards the empty site. The most promising new structures, if any, were also relaxed in r²SCAN, and count where it finds them clearly lower. A still lower one isn't ruled out.", "The remaining notes are on the crystal's structure and ground state.", "The gap in r²SCAN is typically 20 to 30% too narrow, by our tests."], "caution": "Some of these results are doubtful; see the notes after them.", "values": {"host_band_gap_eV": 2.51, "stable_charges": [2, 0, -4], "further_charges_may_be_stable": true, "transition_levels": [{"charges": "+2/0", "above_valence_band_eV": 0.68, "below_conduction_band_eV": 1.83}, {"charges": "0/-4", "above_valence_band_eV": 1.41, "below_conduction_band_eV": 1.1}], "formation_energy_with_fermi_level_at_valence_band_top_eV": {"+4": 1.38, "+3": 1.12, "+2": 0.9, "+1": 1.9, "0": 2.27, "-1": 4.22, "-2": 5.25, "-4": 7.91}, "formation_energy_with_fermi_level_in_mid_gap_eV": 2.27, "growth_for_these_energies": {"favours_the_defect": "most", "chemical_potentials_from_elements_at_0_K_eV": {"Hf": -5.57}, "in_equilibrium_with": ["the phases into which the crystal would decompose, in its place", "solid Li₂HfS₃ from Alexandria", "solid Rb₂HfS₃ from Alexandria", "solid Li₂S from the Materials Project", "solid Rb₂HfS₄ from the Materials Project"]}, "opposite_growth": {"chemical_potentials_from_elements_at_0_K_eV": {"Hf": -1.01}, "in_equilibrium_with": ["the phases into which the crystal would decompose, in its place", "solid Li₂HfS₃ from Alexandria", "solid Rb₂HfS₃ from Alexandria", "solid Li₂S from the Materials Project", "solid RbHf₂S₄ (structure by analogy)"], "adds_to_formation_energy_eV": 4.56}}, "structure": {"cell": {"a": 3.789, "b": 14.504, "c": 9.967}, "sites": [["Rb", "4c", 0, 0.2624, 0.25], ["Li", "4c", 0, 0.5432, 0.25], ["Hf", "4a", 0, 0, 0], ["S", "4c", 0, 0.9517, 0.25], ["S", "8f", 0, 0.3837, 0.5433]], "relaxed_in": "r²SCAN", "starting_structure": "a calculated one, made by putting other elements into a structure from the Materials Project or the Crystallography Open Database and relaxing it with the learned potential PET-OMat"}, "ground_state": {"method": "r²SCAN", "program": "our DFT code", "energy_above_hull_meV_per_atom": 6, "magnetic_order": "none"}, "notes_on_the_results": {"notes": ["Aligned by the mean electrostatic potential, HSE06's valence-band top lies 0.34 eV below r²SCAN's, and its conduction-band bottom 0.21 eV above r²SCAN's, whose gap is 1.96 eV with the supercell's settings. These values leave out spin–orbit coupling, which narrows the ground state's gap by 0.02 eV. Unless it is said below, a deep level stays put while those edges move, so its depth changes by that edge's shift.", "The level (+2/0) takes more than one electron at once (negative U), and there the charge +1 lies 0.31 eV higher. The level (0/−4) takes more than one electron at once (negative U), and there the charge −1 lies 0.54 eV higher, −2 lies 0.16 eV higher and −3 lies 0.01 eV higher with its hole self-trapped (and its self-interaction taken out).", "At a charge of −4, its 6 nearest S (at first 2.58 Å away) move about 0.3 Å outwards. At a charge of 0, one S atom nearby moves 2.2 Å, into the empty site, and then has 2 S at 2.14 Å. At a charge of +2, one S atom nearby moves 3.2 Å, into the empty site, and then has 3 S at 2.07 to 2.12 Å.", "At a charge of −2 it or the atoms near it can rearrange, but the best such structure that was found misses being stable by 0.16 eV where it comes nearest: its 6 nearest S (at first 2.58 Å away) move by up to 0.3 Å outwards and 0.5 Å inwards, and two S have formed a bond of 2.10 Å.", "These energies put the crystal 6 meV per atom above its competing phases of other formulas, which is within the functional's error, so it is taken as level with them, which narrows the chemical potentials' range or fixes them.", "The following capture's numbers are only for information, and aren't settled, since one of its two states is never stable. At a charge of −3 the defect can capture an electron from the conduction-band bottom, which frees 1.11 eV. The atoms then move, by 3.6 amu^½ Å in mass-weighted distance, and give 0.57 eV to phonons, so the emission peaks at 0.55 eV. Of that relaxation, 0.20 eV is the correction for the cell's size, mostly for the ions' polarisation beyond it. The motion and its forces are only those within the cell. By the forces that set off that motion, the phonons' mean energy is 28 meV, and so the Huang–Rhys factor is 20. That makes the band 0.30 eV wide at half its height in the cold, and 0.42 eV at 300 K. The two states' parabolas cross 0.13 eV up, which is the classical barrier to capture without light. Any error in HSE06's gap passes into these energies. This capture is at the level (−3/−4), 1.40 eV above the valence-band top and 1.11 eV below the conduction-band bottom. That isn't among the levels above, since the state at a charge of −3 misses being stable by 0.01 eV where it comes nearest. In that state the hole traps itself. 62% of its orbital is on one S, with 17% on another S nearby. The first S's bond to Li, of 2.33 Å, lengthens by 0.04 Å, its bond to Hf, of 2.39 Å, lengthens by 0.15 Å, and its 3 bonds to Rb, of 3.27 to 3.40 Å, lengthen by between 0.09 and 0.15 Å.", "With the Fermi level at the conduction-band bottom, Li on Hf's site and a distant vacancy of Li together cost 1.3 eV less, so there this vacancy may turn into such a pair.", "With the Fermi level at the valence-band top, the formation energy is 6.51 eV at a charge of −3. By these runs that charge is never stable.", "With the Fermi level less than 0.53 eV below the conduction-band bottom its energy is below zero, so it would form until it had pushed the Fermi level back.", "The size correction reaches 1.9 eV, so the energy at a charge of −4 is less sure. At a charge of +2 it has in effect become S on Hf's site beside a vacancy of S. No barrier to that change was calculated, so a plain vacancy may persist, with other levels. Only the nearest neighbours are listed, so longer bonds may be left out. HSE06 often makes so wide a gap too narrow, by a few tenths of an eV or, in the widest, by over 2 eV, so levels may lie further from one edge or both than is given, and one just inside the true gap may be missed. The edges' error also passes into the formation energies of charged states, and of those with a shallow or localised carrier.", "Another form of this crystal is 2 meV per atom lower, so this one may be unstable to a distortion that this supercell can't hold."], "on_the_method": {"known_error": "This sort of defect wasn't checked systematically, but donors' levels deeper than 0.1 eV were 0.4 eV from measured ones on average, and anion vacancies' 0.6 eV; formation energies were 0.5 eV off for Schottky and Frenkel pairs, nearly all in halides, and a like calculation of neutral oxygen vacancies was 0.8 eV off."}}, "run_times": {"this_property": ["Our DFT code, r²SCAN single point (12 atoms, 48 k-points): 9 s on 4 vCPUs (AMD EPYC).", "Our DFT code, HSE06 single point with band energies (12 atoms, 48 k-points, bands at 3 k-points): 77 s on 16 vCPUs (AMD EPYC).", "Our DFT code, r²SCAN single point with band energies (12 atoms, 80 k-points, bands at 4 k-points): 11 s on 4 vCPUs (AMD EPYC).", "Our DFT code, r²SCAN DFPT Γ-point phonons, permittivity and Born charges with their ground state (12 atoms, 81 k-points, 375-point k-mesh for the density and further k-points of its own for the field's response): 87 s on 16 vCPUs (AMD EPYC).", "pydefect, finite-size charge corrections, 66 runs: 2 to 4 s each on 4 vCPUs, summing to 2.6 min.", "Its runs, timed or not, include those on the perfect crystal, and any on an element, but not those behind its hull of competing phases."]}}